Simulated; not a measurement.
{"formula": "Ge3Te2Se", "space_group": "C2/m", "property": "Seebeck coefficient against doping and temperature", "of": {"carriers": "electrons"}, "method": {"name": "Boltzmann equation at a constant relaxation time, on r²SCAN's bands with spin–orbit coupling and without rVV10", "program": "The DFT code and BoltzTraP2 26.3.1", "known_error": "In our tests on six undoped semimetals at 300 K, it had the wrong sign in four, and missed the measured coefficients by 9 to 177 μV/K. In later tests with the DFT code on ScAs and WSi₂, whose bands overlap by over 1 eV, it had the right signs, and missed their small coefficients by up to 7 μV/K. In our tests on 18 doped crystals with gaps under 1 eV in r²SCAN, it missed 76 measured coefficients by 24 μV/K in the median, and nine in ten by under 100. The valence and conduction bands come so close near the Fermi level that the interpolation may not follow them, which our checks wouldn't show. That can put the mean conductivities about 10% off, the first set's mean coefficients about 10% or 10 μV/K, whichever is more, and the other values perhaps further."}, "notes": ["The undoped values hang on the gap, and the coefficient above all on the assumption that electrons and holes have the same relaxation time.", "Each mass is that of one parabolic band with as many electrons and the same conductivity or Seebeck coefficient. Those are of the electrons alone, and count the undoped crystal's own among them.", "The values without an axis are for grains of all orientations side by side. In so low a symmetry the axes are the conductivity's principal ones, which are found anew at each doping and temperature.", "While one sign of carrier conducts, the coefficient depends on how the relaxation time changes with energy, and not on its length. The second set of values has scattering in proportion to the density of states, which in doped crystals missed measurements by more, nearly always falling short, and sometimes had the wrong sign.", "Doping only moves the Fermi level in the static crystal's bands, which is crude at 10²¹ per cm³. Phonon drag and polarons are left out, and whether the crystal can be so doped or so heated isn't calculated.", "The remaining notes are on the crystal's structure and ground state.", "The ground state's two gaps alone don't show whether spin–orbit coupling has inverted the bands.", "With spin–orbit coupling a gap in r²SCAN+rVV10 is usually too narrow, unless the bands are inverted, so it needn't be nearer the real one than the gap without."], "caution": "Some of these results are doubtful; see the notes after them.", "structure": {"cell": {"a": 7.139, "b": 12.375, "c": 7.133, "beta": 109.54}, "sites": [["Ge", "4i", 0.2383, 0, 0.7408], ["Ge", "8j", 0.2489, 0.1714, 0.2613], ["Te", "2a", 0, 0, 0], ["Te", "2d", 0, 0.5, 0.5], ["Te", "4g", 0, 0.3373, 0], ["Se", "4h", 0, 0.1682, 0.5]], "relaxed_in": "r²SCAN+rVV10", "starting_structure": "a calculated one from the Alexandria database"}, "values": {"net_doping_per_cm3": [1e+18, 1e+19, 1e+20, 1e+21], "seebeck_coefficient_microvolt_per_K": {"300 K": [-208, -222, -134, -62], "600 K": [47, -166, -232, -114], "900 K": [49, -1, -240, -154]}, "seebeck_coefficient_with_scattering_by_density_of_states_microvolt_per_K": {"300 K": [86, -29, -15, 3], "600 K": [96, 113, 13, -13], "900 K": [64, 72, 85, -11]}, "seebeck_coefficient_by_axis_microvolt_per_K": {"best conducting": {"300 K": [-200, -221, -133, -65], "600 K": [40, -166, -234, -118], "900 K": [49, -2, -244, -158]}, "second": {"300 K": [-218, -221, -133, -57], "600 K": [49, -170, -227, -108], "900 K": [45, -4, -234, -149]}, "third": {"300 K": [-206, -225, -138, -63], "600 K": [52, -160, -235, -116], "900 K": [53, 4, -240, -157]}}, "conductivity_over_relaxation_time_1e18_per_ohm_m_s": {"300 K": [0.44, 2.6, 18, 130], "600 K": [2.9, 3.0, 16, 120], "900 K": [9.0, 8.7, 15, 100]}, "conductivity_over_relaxation_time_by_axis_1e18_per_ohm_m_s": {"best conducting": {"300 K": [0.48, 2.8, 19, 140], "600 K": [3.0, 3.1, 17, 120], "900 K": [9.4, 9.1, 16, 110]}, "second": {"300 K": [0.45, 2.8, 19, 130], "600 K": [3.0, 3.1, 16, 120], "900 K": [9.0, 8.8, 15, 100]}, "third": {"300 K": [0.39, 2.3, 17, 120], "600 K": [2.8, 2.8, 15, 110], "900 K": [8.7, 8.4, 14, 99]}}, "undoped_seebeck_coefficient_microvolt_per_K": {"300 K": 116, "600 K": 70, "900 K": 54}, "undoped_seebeck_coefficient_with_scattering_by_density_of_states_microvolt_per_K": {"300 K": 154, "600 K": 92, "900 K": 63}, "undoped_seebeck_coefficient_by_axis_microvolt_per_K": {"best conducting": {"300 K": 114, "600 K": 64, "900 K": 55}, "second": {"300 K": 125, "600 K": 73, "900 K": 50}, "third": {"300 K": 108, "600 K": 75, "900 K": 58}}, "undoped_conductivity_over_relaxation_time_1e18_per_ohm_m_s": {"300 K": 0.42, "600 K": 3.0, "900 K": 9.1}, "undoped_conductivity_over_relaxation_time_by_axis_1e18_per_ohm_m_s": {"best conducting": {"300 K": 0.47, "600 K": 3.1, "900 K": 9.4}, "second": {"300 K": 0.43, "600 K": 3.1, "900 K": 9.1}, "third": {"300 K": 0.36, "600 K": 2.9, "900 K": 8.7}}, "undoped_carriers_of_each_sign_per_cm3": {"300 K": 2.8e+17, "600 K": 4.1e+18, "900 K": 2.1e+19}, "fermi_level_above_the_conduction_band_bottom_eV": {"300 K": [-0.02, 0.04, 0.13, 0.29], "600 K": [-0.09, -0.04, 0.08, 0.27], "900 K": [-0.12, -0.1, 0.01, 0.23]}, "conductivity_mass_in_electron_masses": {"300 K": [0.087, 0.11, 0.15, 0.22], "600 K": [0.16, 0.16, 0.18, 0.24], "900 K": [0.21, 0.21, 0.22, 0.27]}, "seebeck_mass_in_electron_masses": {"300 K": [0.39, 0.55, 1.1, 2.1], "600 K": [1.1, 1.1, 1.4, 2.1], "900 K": [1.6, 1.6, 1.7, 2.1]}, "highest_power_factor_over_relaxation_time_1e10_W_per_m_K2_s": {"300 K": 49, "600 K": 150, "900 K": 250}, "doping_at_that_power_factor_per_cm3": {"300 K": 1e+21, "600 K": 1e+21, "900 K": 1e+21}, "seebeck_coefficient_at_that_power_factor_microvolt_per_K": {"300 K": -62, "600 K": -114, "900 K": -154}, "with_a_coefficient_of_at_least_100_microvolt_per_K": {"highest_power_factor_over_relaxation_time_1e10_W_per_m_K2_s": {"300 K": 40}, "doping_at_that_power_factor_per_cm3": {"300 K": 2e+20}, "seebeck_coefficient_at_that_power_factor_microvolt_per_K": {"300 K": -100}}, "gap_of_these_bands_eV": 0.06}, "ground_state": {"method": "r²SCAN+rVV10", "program": "dft", "energy_above_hull_meV_per_atom": 73, "magnetic_order": "none"}, "notes_on_the_results": {"notes": ["The undoped crystal's own electrons and holes change the coefficient by 10 μV/K or more up to 10¹⁸ per cm³ at 300 K, up to 10¹⁹ at 600 K and up to 10²⁰ at 900 K, and the second set's often at heavier doping and lower temperature too. Those values, of which some even have their sign reversed, hang on the gap, and on giving electrons and holes the same relaxation time. r²SCAN usually makes a gap too narrow.", "The bands have a gap of 0.06 eV, against a gap of 0.18 eV without spin–orbit coupling. A narrow gap or an overlap can change much with the method, and these results with it.", "Within 0.3 eV of their bottom, the conduction bands have minima at Γ (one valley), at the zone-boundary point k = (0, 1, 0) (one valley, 0.01 eV higher), at the zone-boundary point k = (0.5, 0.5, −0.5) (2 valleys, 0.01 eV higher), at Γ (one valley, 0.15 eV higher) and further off at other points. Here k is in the reciprocal axes of the conventional cell. Valleys with a barrier of under 15 meV between them count as one. Where two bands cross, the interpolation can make the crossing look like a valley.", "The sums count the calculated bands' states within 1.2 eV of the band edges, with BoltzTraP2's limit on the Fermi function's argument (fd._FD_XMAX) set to 60. For the second set, our script finds the mean squared velocity at each energy in bins of 0.005 meV, on up to eight randomly shifted k-meshes.", "BoltzTraP2 interpolated the bands from 800 k-points that symmetry leaves distinct, and misses further points near the edges by about 12 meV. As a check, the sums were repeated with those further points in the interpolation, and on a coarser mesh of the interpolated bands, each time with other random shifts. That changes the given tables of Seebeck coefficients and conductivities by 6% or less, with a coefficient's size taken as at least 86 μV/K and at most 500.", "The highest power factor is sought among the dopings of 10¹⁷ to 10²¹ per cm³ that give the coefficient the carriers' own sign, and leave the Fermi level within 0.5 eV of the gap. At 300, 600 and 900 K it is still rising at one of those limits. At 300 K its coefficient is under 100 μV/K in size, so the carriers' own conduction of heat would leave a poor thermoelectric.", "The remaining notes are on the crystal's structure and ground state.", "Another structure of this formula, one from OQMD in space group P3m1, lies 28 meV per atom below the crystal.", "In r²SCAN+rVV10, a gap as narrow as this crystal's is often half the real one, or less."]}, "run_times": {"this_property": ["r²SCAN single point, 2 runs (12 atoms): 10 s (36 k-points) and 20 s (135 k-points) on 4 vCPUs (AMD EPYC).", "r²SCAN single point with band energies, 4 runs (12 atoms, 100 k-points): from 9 s (bands at 32 k-points) to 20 s (bands at 150 k-points) on 16 vCPUs (AMD EPYC), summing to 48 s.", "r²SCAN single point with band energies (12 atoms, 100 k-points, bands at 8 k-points): 16 s on 4 vCPUs (AMD EPYC).", "r²SCAN+SOC single point with band energies, 7 runs (12 atoms, 4×4×4 k-mesh): from 59 s (bands at 46 k-points) to 2.4 min (bands at 136 k-points) on 16 vCPUs (Intel Xeon), summing to 12 min.", "BoltzTraP2, band interpolation and Boltzmann transport, 3 runs (12 atoms, 14 bands): from 58 s to 87 s (both of those: 800 irreducible k-points) on 4 vCPUs (AMD EPYC), summing to 3.5 min.", "BoltzTraP2, band interpolation and search for valleys (12 atoms, 14 bands, 800 irreducible k-points): 25 s on 4 vCPUs (AMD EPYC).", "Together these used 3.7 vCPU-hours."]}}